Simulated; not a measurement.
{"formula": "Tl6RuO6", "space_group": "R-3", "property": "magnetocrystalline anisotropy and orbital moments", "method": {"name": "r²SCAN with spin–orbit coupling, by second variation with a local stand-in for r²SCAN's exchange–correlation kernel in the spins' response", "program": "dft", "known_error": "On 20 ferromagnetic metals in our tests, given their measured structures and orders, it had the measured easy direction for 15 and the anisotropy constant within a factor of two for 10, but another order can reverse its sign."}, "notes": ["These values belong to the calculated collinear order, which may well not be the real one, and another order would have others.", "The finest k-mesh has 1,280 points, with 134 empty bands and a smearing of 0.1 eV.", "The remaining notes are on the crystal's structure and ground state.", "Without a U, r²SCAN can turn an insulating oxide or halide with moments into a metal.", "The magnetic orders were compared without spin–orbit coupling, which is strong on Ru, and can change which is lowest.", "r²SCAN can give a metal moments that are too large, or that the real one lacks, and can choose the wrong order."], "caution": "The crystal's structure or ground state is in some doubt; see the notes after the results.", "values": {"anisotropy_constant_MJ_per_m3": null}, "structure": {"cell": {"a": 9.461, "c": 9.144}, "sites": [["Tl", "18f", 0.1836, 0.2375, 0.6713], ["Ru", "3a", 0, 0, 0], ["O", "18f", -0.0123, 0.1625, 0.8783]], "relaxed_in": "r²SCAN", "starting_structure": "a calculated one from the Open Quantum Materials Database"}, "ground_state": {"method": "r²SCAN", "program": "dft", "energy_above_hull_meV_per_atom": 0, "magnetic_order": "ferromagnetic"}, "notes_on_the_results": {"notes": ["None of the figures below is given as a value, since it is an oxide or a halide that comes out as a metal, which is often false and then spoils the anisotropy.", "Spin–orbit coupling is added to the collinear state by second variation. In r²SCAN the spin moments within atomic spheres are Ru 1.16, O 0.05 μB. The net spin moment gives μ₀M = 0.10 T.", "The easy axis comes out as c. Spins at right angles to it, along a, cost 0.96 meV per magnetic atom more, so K = 0.65 MJ/m³, to within about 0.03 from the k-points and their smearing.", "Orbital moments within atomic spheres, in second variation, with the spins along c and then along a, and positive where parallel to the atom's spin: Ru −0.038 and −0.039 μB.", "The remaining notes are on the crystal's structure and ground state.", "The crystal's relaxation moved far from the starting structure.", "The Ru ions lie on a symmetry axis and, by a rough count from the net moment, may have their d level partly filled. Uniform strains that split it led to no clearly lower state, but no run started from a Jahn–Teller distortion that alternates from ion to ion. So r²SCAN could have missed a gap that needs such a distortion, or an order of the orbitals or charges."]}, "run_times": {"this_property": ["r²SCAN single point with force-theorem magnetic anisotropy, 2 runs (13 atoms, 160 k-points, spin-polarised): 55 s and 2.9 min (1,280-point k-mesh for the non-self-consistent bands) on 16 vCPUs (Intel Xeon).", "pymatgen, Ewald sums of magnetic dipoles: 1 s on 4 vCPUs (AMD EPYC).", "Together these used 60 vCPU-minutes."]}}